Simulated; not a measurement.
{"material": "amorphous SiO₂/largely crystalline HfO₂ with an oxide layer of 75% Nb and 25% Li", "family": "dipole layers between amorphous silica and largely crystalline hafnia", "design": {"dopant": "Li", "codopant": "Nb", "share": 75}, "added_cations_1e14_per_cm2": {"Li": 1.81, "Nb": 5.44}, "method": "Learned potentials made this structure. NEP89 quenched the two films, and PET-MAD relaxed them, and then, with every mass set to 25 u, melted the middle of the stack at 5000 K, held it at 3200 K for 4.5 ps, cooled it to 1400 K in 9 ps and then to 100 K, and relaxed it. r²SCAN at 500 eV (PAW, Γ point, dipole correction) then relaxed it for up to 12 steps, towards 0.12 eV/Å. Atoms tagged 0 stayed where the potentials put them, and those tagged 2 moved as one body. The undoped stacks' and crystalline oxides' values were calculated beforehand in the DFT code, with the same PAW files. A threshold shift is the vacuum step of a blank, which is the same stack with a layer of HfO₂, less this stack's.", "check_against_measurements": "This method missed its check: for six elements, differences between mean shifts were 0.32 V off, where 0.25 was allowed and predicting no change gives 0.44. That supports a large change's direction, and not its size. The other quantities are unchecked. No measured shift was compared for Li. No measured shift was compared for Nb.", "limits": "There is no silicon channel, gate metal or fixed charge, and the layer was put at the interface by hand. The potentials have no explicit long-range electrostatics. PET-MAD's energies favour large dipoles more than r²SCAN's do, so it probably exaggerates differences between layers. The slab's free faces can set its gap. The melt's height is fixed by an assumed volume for each oxide, which the added thickness mostly repeats.", "note": "This is one small glass. Its step scatters from glass to glass by 0.6 to 1.2 V, depending on the layer, so only the mean of many is a prediction. A state's shares are as the DFT code divides it among the atoms, and another division would give other shares.", "zero_of_the_shifts": "The blank only adds HfO₂ to HfO₂, which should shift nothing, yet its vacuum step lies 0.26 ± 0.05 V from that of the stack with no layer, for an unknown cause. So the zero of these shifts is unsure by about that much, and those from the blank were mostly more negative than the measured ones.", "threshold_shift_of_all_cells_V": {"mean": -0.38, "standard_error": 0.066, "cells": 128, "mean_from_the_stack_with_no_layer": -0.116}, "r2SCAN": {"vacuum_step_hafnia_less_silica_eV": -1.107, "slab_gap_eV": 3.469, "highest_filled_state_shares": {"Si": 0.0, "O": 0.94, "Hf": 0.06, "Nb": 0.0, "Li": 0.0}, "lowest_empty_state_shares": {"Si": 0.0, "O": 0.31, "Hf": 0.05, "Nb": 0.63, "Li": 0.0}, "threshold_shift_V": -0.671, "largest_force_left_eV_per_angstrom": 0.073, "dopants": {"Li": {"effective_coordination_number": 1.85, "oxygen_bond_angstrom": 1.895, "share_of_its_oxygens_on_Si": 1.0, "share_of_its_oxygens_on_Hf": 0.25}, "Nb": {"effective_coordination_number": 4.67, "oxygen_bond_angstrom": 1.912, "share_of_its_oxygens_on_Si": 0.19, "share_of_its_oxygens_on_Hf": 0.69}}, "Si_O_Si_bridges": 43, "oxygens_on_one_Si": 10, "O_O_bonds": 0}, "structure_from_the_learned_potentials": {"cell_angstrom": [10.5, 10.5, 29.0], "elements": "Si O O Si O O O O O O O O O O Si O O O O Si O Si O Si O O O Si O O Si O Si Si O O O O O Si O O Si Si Si Si Si O O O O O O Si Si O O O Si Si Si Si O O O O O O Si Si O O O O O Hf O O Hf Hf O O O Hf Hf O Hf O Hf O O Hf O O O O O O O O O O Hf Hf O Hf O Hf Hf Hf O O Hf O O O O O O O O Hf O O O O O O Hf O O Hf O Hf Hf O Hf O Hf Hf Hf O O O O Nb O O Nb O Nb O O Nb O O Li O O O O Nb Li O O O Nb O", "tags": "011000001100101101111111010100100110011011101011111001101100001100000110122221121212221222111222221221211121111121112211121121211222111122212122111111111111111111111111", "positions_angstrom": [[5.218, 5.362, 7.926], [1.65, 6.212, 11.147], [9.188, 1.281, 10.552], [4.324, 3.213, 6.037], [1.137, 1.319, 5.852], [6.629, 0.207, 6.055], [0.399, 10.289, 8.007], [4.559, 6.758, 7.367], [2.786, 3.996, 10.094], [3.818, 3.98, 14.85], [2.836, 3.386, 5.395], [2.194, 7.564, 6.582], [0.876, 8.536, 10.018], [7.838, 1.337, 8.172], [1.634, 3.97, 8.935], [0.101, 3.832, 9.562], [4.456, 1.588, 6.165], [8.811, 9.047, 9.318], [9.368, 6.201, 9.922], [9.309, 1.247, 12.193], [5.369, 5.343, 9.486], [4.648, 9.582, 9.291], [4.161, 10.227, 10.662], [6.537, 2.501, 12.115], [0.028, 6.51, 5.434], [9.402, 10.29, 12.94], [10.154, 7.907, 7.588], [1.099, 7.724, 11.437], [5.563, 3.87, 5.161], [4.366, 4.037, 7.459], [1.705, 2.343, 12.848], [4.326, 9.26, 6.214], [7.028, 4.199, 5.862], [10.228, 5.31, 8.903], [2.036, 8.449, 12.512], [3.38, 8.829, 8.579], [7.637, 2.713, 6.071], [5.882, 8.477, 9.507], [5.293, 1.489, 12.307], [1.472, 2.885, 6.131], [4.008, 5.459, 12.011], [7.591, 7.718, 11.178], [8.891, 6.729, 11.383], [0.607, 7.782, 6.264], [2.593, 4.936, 11.478], [0.201, 0.11, 6.385], [7.384, 8.91, 10.079], [6.097, 3.906, 12.725], [0.141, 2.058, 12.583], [7.927, 1.938, 12.707], [8.498, 5.52, 12.347], [1.792, 2.91, 7.723], [9.182, 0.542, 6.074], [8.304, 5.46, 13.977], [7.739, 1.309, 9.796], [9.522, 5.233, 7.484], [6.785, 2.516, 10.434], [2.685, 1.417, 11.938], [10.381, 8.952, 8.82], [7.81, 1.194, 6.57], [5.103, 0.162, 6.607], [3.623, 8.076, 7.153], [1.334, 5.536, 8.48], [7.039, 10.457, 10.422], [5.194, 0.178, 8.214], [0.514, 9.245, 5.55], [6.644, 5.122, 7.158], [0.252, 3.848, 5.658], [9.777, 5.136, 5.896], [4.036, 0.506, 12.088], [1.921, 3.924, 12.545], [8.309, 4.967, 5.175], [8.594, 4.019, 14.555], [5.478, 8.545, 22.015], [5.479, 5.826, 21.83], [1.981, 7.081, 23.412], [1.98, 5.827, 21.83], [7.235, 9.997, 20.277], [0.186, 8.878, 18.108], [5.476, 1.825, 23.404], [4.272, 7.043, 18.923], [3.726, 0.532, 23.768], [3.669, 9.804, 20.145], [7.227, 9.663, 22.301], [0.228, 4.418, 22.318], [1.975, 3.3, 22.022], [4.965, 5.199, 13.813], [7.224, 2.972, 23.838], [8.974, 1.825, 23.406], [8.977, 3.304, 22.025], [9.3, 7.783, 19.092], [3.68, 8.802, 18.238], [8.927, 10.117, 18.18], [7.227, 8.227, 23.834], [1.971, 0.577, 21.817], [8.982, 5.831, 21.836], [8.974, 0.578, 21.817], [1.98, 8.547, 22.014], [0.286, 5.213, 19.984], [0.225, 2.972, 23.839], [5.476, 0.574, 21.816], [1.879, 7.861, 18.945], [3.727, 4.415, 22.31], [2.005, 0.876, 19.755], [9.039, 2.472, 18.138], [5.476, 5.718, 19.741], [3.729, 8.229, 23.833], [2.109, 5.912, 19.483], [8.874, 5.931, 19.682], [9.272, 2.896, 16.097], [2.158, 9.9, 15.214], [2.614, 5.067, 17.623], [5.478, 7.079, 23.413], [5.417, 4.254, 18.207], [3.67, 4.843, 20.248], [4.141, 8.505, 16.198], [7.224, 0.531, 23.773], [3.731, 5.784, 23.785], [0.398, 1.977, 19.852], [0.5, 1.706, 16.561], [3.758, 1.832, 19.602], [3.728, 9.664, 22.297], [7.146, 3.036, 16.52], [6.948, 7.608, 17.169], [7.228, 5.784, 23.791], [2.071, 10.312, 17.892], [8.978, 8.55, 22.023], [0.267, 9.938, 20.02], [9.155, 0.994, 19.643], [5.478, 3.299, 22.019], [0.236, 5.784, 23.794], [1.974, 1.825, 23.405], [7.004, 1.912, 19.473], [5.374, 0.706, 19.762], [7.428, 8.714, 18.714], [9.384, 6.522, 14.638], [0.229, 9.665, 22.299], [0.223, 0.53, 23.774], [8.98, 7.082, 23.419], [5.917, 7.629, 15.56], [7.227, 4.418, 22.316], [10.098, 7.571, 12.036], [3.725, 2.973, 23.834], [0.232, 8.228, 23.832], [3.441, 2.305, 16.821], [0.45, 6.151, 15.649], [1.936, 6.955, 14.793], [0.334, 4.345, 15.902], [4.016, 4.255, 16.741], [10.091, 9.149, 16.011], [2.122, 1.158, 16.071], [0.311, 6.925, 17.265], [5.522, 9.779, 18.315], [7.32, 3.448, 18.272], [6.832, 6.108, 14.267], [4.532, 7.322, 13.89], [5.331, 6.6, 10.738], [2.063, 1.982, 14.374], [4.016, 9.96, 13.303], [7.25, 9.064, 14.826], [8.744, 1.109, 15.314], [3.04, 8.53, 14.216], [4.964, 3.64, 9.963], [7.248, 4.558, 20.19], [5.006, 5.755, 16.007], [7.017, 7.082, 19.86], [8.907, 9.884, 14.797], [8.452, 4.976, 17.982]]}, "structure_after_r2SCAN": {"cell_angstrom": [10.5, 10.5, 29.0], "elements": "Si O O Si O O O O O O O O O O Si O O O O Si O Si O Si O O O Si O O Si O Si Si O O O O O Si O O Si Si Si Si Si O O O O O O Si Si O O O Si Si Si Si O O O O O O Si Si O O O O O Hf O O Hf Hf O O O Hf Hf O Hf O Hf O O Hf O O O O O O O O O O Hf Hf O Hf O Hf Hf Hf O O Hf O O O O O O O O Hf O O O O O O Hf O O Hf O Hf Hf O Hf O Hf Hf Hf O O O O Nb O O Nb O Nb O O Nb O O Li O O O O Nb Li O O O Nb O", "tags": "011000001100101101111111010100100110011011101011111001101100001100000110122221121212221222111222221221211121111121112211121121211222111122212122111111111111111111111111", "positions_angstrom": [[5.218, 5.362, 7.926], [1.649, 6.248, 11.103], [9.207, 1.299, 10.511], [4.324, 3.213, 6.037], [1.137, 1.319, 5.852], [6.629, 0.207, 6.055], [0.399, 10.289, 8.007], [4.559, 6.758, 7.367], [2.816, 4.037, 10.048], [3.789, 4.081, 14.757], [2.836, 3.386, 5.395], [2.194, 7.564, 6.582], [0.889, 8.558, 10.006], [7.838, 1.337, 8.172], [1.646, 3.986, 8.916], [0.122, 3.86, 9.566], [4.456, 1.588, 6.165], [8.813, 9.063, 9.305], [9.399, 6.25, 9.885], [9.326, 1.28, 12.147], [5.389, 5.358, 9.481], [4.65, 9.58, 9.282], [4.172, 10.212, 10.656], [6.538, 2.512, 12.078], [0.028, 6.51, 5.434], [9.474, 10.327, 12.884], [10.154, 7.907, 7.588], [1.1, 7.752, 11.424], [5.563, 3.87, 5.161], [4.366, 4.037, 7.459], [1.71, 2.389, 12.75], [4.326, 9.26, 6.214], [7.028, 4.199, 5.862], [10.246, 5.325, 8.89], [2.034, 8.466, 12.498], [3.38, 8.829, 8.579], [7.637, 2.713, 6.071], [5.894, 8.488, 9.48], [5.266, 1.532, 12.251], [1.472, 2.885, 6.131], [4.028, 5.496, 11.937], [7.593, 7.736, 11.157], [8.906, 6.766, 11.343], [0.607, 7.782, 6.264], [2.607, 4.984, 11.419], [0.201, 0.11, 6.385], [7.387, 8.928, 10.062], [6.106, 3.926, 12.668], [0.13, 2.13, 12.552], [7.919, 1.917, 12.664], [8.537, 5.546, 12.294], [1.792, 2.91, 7.723], [9.182, 0.542, 6.074], [8.339, 5.498, 13.918], [7.744, 1.319, 9.787], [9.522, 5.233, 7.484], [6.797, 2.533, 10.404], [2.658, 1.444, 11.825], [10.381, 8.952, 8.82], [7.81, 1.194, 6.57], [5.103, 0.162, 6.607], [3.623, 8.076, 7.153], [1.342, 5.544, 8.439], [7.05, 10.47, 10.426], [5.194, 0.178, 8.214], [0.514, 9.245, 5.55], [6.644, 5.122, 7.158], [0.252, 3.848, 5.658], [9.777, 5.136, 5.896], [4.011, 0.543, 12.044], [1.918, 3.97, 12.464], [8.309, 4.967, 5.175], [8.612, 4.018, 14.4], [5.428, 8.868, 21.847], [5.429, 6.15, 21.662], [1.931, 7.404, 23.244], [1.93, 6.15, 21.662], [7.194, 10.298, 20.106], [0.158, 9.053, 18.011], [5.426, 2.148, 23.236], [4.315, 7.306, 18.666], [3.676, 0.856, 23.6], [3.664, 10.086, 19.975], [7.177, 9.986, 22.132], [0.178, 4.741, 22.15], [1.925, 3.624, 21.854], [4.988, 5.257, 13.738], [7.174, 3.296, 23.67], [8.925, 2.149, 23.238], [8.927, 3.627, 21.857], [9.247, 8.065, 19.011], [3.694, 9.06, 18.088], [8.912, 10.358, 18.03], [7.177, 8.55, 23.666], [1.921, 0.9, 21.649], [8.932, 6.155, 21.668], [8.924, 0.902, 21.649], [1.93, 8.871, 21.846], [0.218, 5.429, 19.875], [0.175, 3.295, 23.671], [5.426, 0.898, 21.648], [1.899, 8.132, 18.838], [3.677, 4.738, 22.142], [1.977, 1.149, 19.594], [9.007, 2.71, 17.96], [5.425, 5.977, 19.576], [3.679, 8.552, 23.665], [1.997, 6.157, 19.279], [8.824, 6.192, 19.516], [9.2, 2.889, 15.934], [2.132, 9.98, 15.161], [2.546, 5.273, 17.438], [5.428, 7.402, 23.245], [5.359, 4.443, 18.09], [3.592, 5.17, 20.069], [4.173, 8.647, 16.041], [7.174, 0.854, 23.605], [3.681, 6.107, 23.617], [0.369, 2.235, 19.635], [0.401, 1.704, 16.305], [3.723, 2.12, 19.479], [3.678, 9.987, 22.128], [7.07, 3.209, 16.366], [6.98, 7.869, 17.009], [7.179, 6.107, 23.622], [2.062, 10.536, 17.755], [8.929, 8.873, 21.854], [0.239, 10.208, 19.872], [9.122, 1.245, 19.477], [5.428, 3.623, 21.851], [0.186, 6.108, 23.626], [1.924, 2.148, 23.237], [6.988, 2.202, 19.331], [5.344, 1.006, 19.598], [7.384, 8.988, 18.568], [9.4, 6.534, 14.642], [0.179, 9.989, 22.13], [0.173, 0.854, 23.606], [8.931, 7.406, 23.251], [5.931, 7.7, 15.429], [7.177, 4.741, 22.148], [10.096, 7.613, 12.016], [3.675, 3.296, 23.666], [0.182, 8.552, 23.664], [3.344, 2.47, 16.746], [0.43, 6.206, 15.727], [1.894, 7.046, 14.848], [0.266, 4.404, 15.877], [3.951, 4.379, 16.636], [10.062, 9.128, 15.948], [2.09, 1.243, 15.961], [0.309, 6.944, 17.398], [5.499, 10.082, 18.135], [7.28, 3.715, 18.094], [6.863, 6.135, 14.204], [4.516, 7.365, 13.785], [5.348, 6.63, 10.718], [2.128, 2.054, 14.26], [3.979, 10.028, 13.28], [7.272, 9.031, 14.549], [8.571, 1.06, 15.261], [3.033, 8.576, 14.204], [4.987, 3.689, 10.031], [7.205, 4.836, 20.019], [5.024, 5.84, 15.892], [6.972, 7.35, 19.692], [8.896, 9.877, 14.692], [8.381, 5.246, 17.811]]}, "run_times": ["melt and quench of 2 cells with the learned potential PET-MAD, 64 runs (168 atoms): 2,368 to 6,025 s each on 4 vCPUs (AMD EPYC, Intel Xeon).", "r²SCAN relaxation, 128 runs (168 atoms): 86 to 1,017 s each on 16 vCPUs (AMD EPYC, Intel Xeon).", "HSE06 single point, 4 runs (168 atoms): 381 to 480 s each on 16 vCPUs (AMD EPYC)."]}